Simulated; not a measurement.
{"formula": "Y3Mg3Rh2Al", "space_group": "P-62m", "property": "plasma frequency and Fermi velocity", "method": {"name": "r²SCAN", "program": "The DFT code and BoltzTraP2 26.3.1", "known_error": "In our tests on 28 metals, its plasma frequencies missed the measured ones by 13% in the median and were mostly too high, most of all in the magnets Fe and FeSn, at 1.7 and 2.6 times the measured."}, "notes": ["BoltzTraP2 interpolated the bands from 592 irreducible k-points. The sums over the Fermi surface are at 300 K, without spin–orbit coupling. The plasma frequency is Drude's, unscreened. All electrons are taken to have one mean free path λ, which isn't calculated. Correlations that make electrons heavier are left out."], "structure": {"cell": {"a": 7.322, "c": 4.177}, "sites": [["Y", "3f", 0.4248, 0, 0], ["Mg", "3g", 0.749, 0, 0.5], ["Rh", "2d", "1/3", "2/3", 0.5], ["Al", "1a", 0, 0, 0]], "relaxed_in": "r²SCAN", "starting_structure": "a calculated one from the Open Quantum Materials Database"}, "values": {"plasma_frequency_eV": 3.7, "rms_fermi_velocity_1e5_m_per_s": 4.47, "resistivity_times_mean_free_path_1e-16_ohm_m2": 17.4, "lowest_plasma_frequency_eV": 2.85, "highest_plasma_frequency_eV": 4.99, "resistivity_times_mean_free_path_along_best_axis_1e-16_ohm_m2": 9.85, "resistivity_times_mean_free_path_along_worst_axis_1e-16_ohm_m2": 28.4}, "ground_state": {"method": "r²SCAN", "program": "dft", "energy_above_hull_meV_per_atom": 93, "magnetic_order": "none"}, "notes_on_the_results": {"notes": ["The plasma frequency is 2.85 eV in the ab plane and 4.99 along c, with a root mean square of 3.70. On their own k-mesh, these sums have 0.57 states per eV and atom at the Fermi level.", "The resistivity times λ is 28.4 × 10⁻¹⁶ Ω m² in the ab plane and 9.85 along c, with a harmonic mean of 17.4."]}, "run_times": {"this_property": ["r²SCAN single point with band energies, 2 runs (9 atoms, 270 k-points): 16 s (bands at 48 k-points) and 31 s (bands at 108 k-points) on 4 vCPUs.", "r²SCAN single point with band energies, 5 runs (9 atoms, 270 k-points): from 13 s (bands at 252 k-points) to 17 s (bands at 592 k-points) on 16 vCPUs (AMD EPYC), summing to 73 s.", "BoltzTraP2, band interpolation and Boltzmann transport, 4 runs (9 atoms, 6 bands): from 5 s (48 irreducible k-points) to 10 s (592 irreducible k-points) on 4 vCPUs (AMD EPYC), summing to 27 s.", "Together these used 24 vCPU-minutes."]}}